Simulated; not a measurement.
{"formula": "GaAlTe2", "space_group": "Pnma", "property": "relaxed structure and formation energy", "method": {"name": "r²SCAN+rVV10", "program": "dft"}, "notes": ["The values with spin–orbit coupling rest on a further run, with no atom moved. All the others leave it out.", "The hull is built from a list of measured and predicted phases of these elements, in the same method. Most of those were relaxed by a learned potential and then loosely by DFT, which in a few left the potential's cell as it was.", "A label such as Te1 counts that element's sites, in the structure's order.", "The formation energy is relative to α-Ga, fcc Al and trigonal Te.", "Without spin–orbit coupling, a narrow gap in r²SCAN+rVV10 of a compound of Sb, Te, Hg or Tl can be too wide as well as too narrow."], "structure": {"cell": {"a": 6.774, "b": 4.208, "c": 16.529}, "sites": [["Ga", "4c", 0.1402, 0.25, 0.0492], ["Al", "4c", 0.3081, 0.25, 0.8241], ["Te", "4c", 0.0763, 0.25, 0.4074], ["Te", "4c", 0.4202, 0.25, 0.6724]], "relaxed_in": "r²SCAN+rVV10", "before_relaxation": {"source": "a calculated one from the Alexandria database", "space_group": "Pnma", "cell": {"a": 6.86, "b": 4.266, "c": 16.667}, "sites": [["Ga", "4c", 0.1447, 0.25, 0.048], ["Al", "4c", 0.3028, 0.25, 0.8245], ["Te", "4c", 0.0836, 0.25, 0.4086], ["Te", "4c", 0.4164, 0.25, 0.6728]]}}, "values": {"formation_energy_eV_per_atom": -0.345, "energy_above_hull_meV_per_atom": 94, "cohesive_energy_eV_per_atom": 3.29, "band_gap_eV": 1.15, "gap_is_direct": false, "least_direct_gap_eV": 1.45, "density_g_per_cm3": 4.96, "volume_Å3_per_atom": 29.45, "magnetic_order": "none", "formation_energy_with_spin_orbit_eV_per_atom": -0.337, "band_gap_with_spin_orbit_eV": 1.13, "least_direct_gap_with_spin_orbit_eV": 1.45, "dimensions_of_bonding": 3, "is_polar": false, "nearest_neighbours_Å": {"Al–Te": 2.62, "Ga–Te": 2.96}, "neighbours": {"Ga": "3 Te (2 at 2.96 and 1 at 3.04 Å) and 2 Ga at 3.27 Å [GaTe₃, with angles of 88 and 91°]", "Al": "4 Te (1 at 2.62 and 3 at 2.63 Å) [AlTe₄ tetrahedron, angles 106 to 114°]", "Te1": "2 Al at 2.63 Å (106° apart) and 1 Ga at 3.04 Å", "Te2": "2 Al at 2.62 and 2.63 Å (106° apart) and 2 Ga at 2.96 Å"}, "shortest_distances_of_other_pairs_Å": {"Ga–Al": 3.89}, "lowest_mixture_of_other_formulas": [{"formula": "Ga2AlTe3", "space_group": "C2/m", "share_of_atoms": 0.545, "formation_energy_eV_per_atom": -0.434, "structure_is_from": "OQMD"}, {"formula": "Al7Te10", "space_group": "R32", "share_of_atoms": 0.386, "formation_energy_eV_per_atom": -0.52, "structure_is_from": "the Materials Project"}, {"formula": "Ga", "share_of_atoms": 0.068}], "energy_above_that_mixture_meV_per_atom": 92}, "notes_on_the_results": {"notes": ["DFT reaches this structure both by itself and after a learned potential has taken the relaxation's first steps. No distortion of lower symmetry was looked for, except any that an order of spins or orbitals brings, so the crystal may be unstable against one.", "Through its 3 Te, Ga shares corners with 2 Ga (Ga–Te–Ga 91°) and 6 Al. Through its 4 Te, Al shares corners with 6 Ga and 4 Al (Al–Te–Al 106°).", "The crystal lies 94 meV per atom above another structure of this formula, one from our own calculations in space group Cm. That structure has a formation energy of −0.440 eV per atom and 31.0 Å³ per atom, and is listed with 12 atoms in its primitive cell. On its own mesh of k-points, that structure's gap is 1.6 eV in r²SCAN+rVV10.", "No moments survive from a start with parallel spins.", "The band gap is indirect, from a point near k = (0, 0.15, 0) to a point near k = (0, 0.3, 0). At their nearest, the two edges' k-points lie 0.22 Å⁻¹ apart. The least direct gap lies at a point near k = (0, 0.24, 0). Here k is in the reciprocal axes of the conventional cell."], "on_the_method": {"known_error": "On compounds with a large volume per atom in our tests, it missed measured formation enthalpies by 0.06 eV per atom and volumes by 1.7% on average. Its competing phases and elements may have used any of our builds. Put on one zero, their energies agreed within 0.13 meV per atom in nine of ten, but about one magnetic run in fifty ended in another state."}}, "run_times": {"relaxation_and_ground_state": ["The learned potential PET-MAD, first guess at the structure, which DFT may not use (16 atoms): 16 s on 4 vCPUs (Intel Xeon).", "r²SCAN+rVV10 single point, 3 runs (16 atoms): from 16 s (18 k-points) to 24 s (24 k-points, spin-polarised) on 4 vCPUs (Intel Xeon), summing to 64 s.", "r²SCAN+rVV10 relaxation, 4 runs (16 atoms): from 12 s (18 k-points, 5 steps) to 23 s (100 k-points, 5 steps) on 16 vCPUs (Intel Xeon), summing to 66 s.", "r²SCAN+rVV10 single point with band energies, 2 runs (16 atoms, 24 k-points): 12 s (bands at 46 k-points) and 17 s (bands at 32 k-points) on 16 vCPUs (Intel Xeon).", "r²SCAN+rVV10 single point with band energies (16 atoms, 24 k-points, bands at 14 k-points): 19 s on 4 vCPUs (Intel Xeon).", "r²SCAN+rVV10+SOC single point with band energies (16 atoms, 18 k-points, bands at 16 k-points): 31 s on 16 vCPUs (Intel Xeon).", "Together these used 40 vCPU-minutes."]}}